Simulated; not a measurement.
{"formula": "YScMn2Ge2C", "space_group": "Cm", "property": "plasma frequency and Fermi velocity", "method": {"name": "r²SCAN", "program": "The DFT code and BoltzTraP2 26.3.1", "known_error": "In our tests on 28 metals, its plasma frequencies missed the measured ones by 13% in the median and were mostly too high, most of all in the magnets Fe and FeSn, at 1.7 and 2.6 times the measured."}, "notes": ["BoltzTraP2 interpolated the bands from 466 irreducible k-points. The sums over the Fermi surface are at 300 K, without spin–orbit coupling. The plasma frequency is Drude's, unscreened. All electrons are taken to have one mean free path λ, which isn't calculated. Correlations that make electrons heavier are left out.", "These are the figures of the magnetic order that is given, and can change much with that order.", "The remaining notes are on the crystal's structure and ground state.", "r²SCAN can give a metal moments that are too large, or that the real one lacks, and can choose the wrong order."], "values": {"plasma_frequency_eV": 2.02, "rms_fermi_velocity_1e5_m_per_s": 2.57, "resistivity_times_mean_free_path_1e-16_ohm_m2": 32.9, "lowest_plasma_frequency_eV": 1.01, "highest_plasma_frequency_eV": 2.78, "resistivity_times_mean_free_path_along_best_axis_1e-16_ohm_m2": 18.7, "resistivity_times_mean_free_path_along_worst_axis_1e-16_ohm_m2": 111, "spin_polarisation_of_current_percent": 5}, "structure": {"cell": {"a": 10.805, "b": 3.771, "c": 6.937, "beta": 126.14}, "sites": [["Y", "2a", 0, 0, 0], ["Sc", "2a", 0.1273, 0, 0.5612], ["Mn", "2a", 0.3659, 0, 0.2062], ["Mn", "2a", 0.7651, 0, 0.366], ["Ge", "2a", 0.4193, 0, 0.6119], ["Ge", "2a", 0.7067, 0, 0.9458], ["C", "2a", 0.5689, 0, 0.2979]], "relaxed_in": "r²SCAN", "starting_structure": "a calculated one from the Open Quantum Materials Database"}, "ground_state": {"method": "r²SCAN", "program": "dft", "energy_above_hull_meV_per_atom": 31, "magnetic_order": "ferrimagnetic"}, "notes_on_the_results": {"notes": ["The plasma frequency is 2.78 eV along b, 1.85 at 13° from c and 1.01 at 13° from the normal to the bc plane, with a root mean square of 2.02.", "The resistivity times λ is 18.7 × 10⁻¹⁶ Ω m² along b, 34.7 at 12° from c and 111 at 12° from the normal to the bc plane, with a harmonic mean of 32.9.", "The mean plasma frequency is 1.46 eV for the majority spin and 1.39 eV for the minority spin, which add in squares. In these sums the two spins have 0.20 and 0.18 states per eV and atom, with root-mean-square velocities of 2.55 and 2.59 × 10⁵ m/s. With one relaxation time, the current's spin polarisation is 5%, in favour of the majority spin."]}, "run_times": {"this_property": ["r²SCAN single point with band energies, 3 runs (7 atoms, 756 k-points, spin-polarised): from 25 s (bands at 186 k-points) to 40 s (bands at 320 k-points) on 16 vCPUs (AMD EPYC), summing to 97 s.", "BoltzTraP2, band interpolation and Boltzmann transport, 2 runs (7 atoms, 8 bands): 5 s (186 irreducible k-points) and 6 s (466 irreducible k-points) on 4 vCPUs (AMD EPYC).", "Together these used 27 vCPU-minutes."]}}